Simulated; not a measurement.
{"formula": "Cs2HgS2", "space_group": "Pbam", "property": "relaxed structure and formation energy", "method": {"name": "r²SCAN+rVV10", "program": "our DFT code"}, "notes": ["A learned potential took the relaxation's first steps, and DFT finished it. No distortion of lower symmetry was looked for, except any that an order of spins or orbitals brings, so the crystal may be unstable against one.", "The values with spin–orbit coupling rest on a further run, with no atom moved. All the others leave it out. In our tests on six compounds, our DFT code and VASP differed by 0.01 eV per atom on average in the coupling's effect on the formation energy.", "The hull is built from a list of measured and predicted phases of these elements, in the same method. Most of those were relaxed by a learned potential and then loosely by DFT, which in a few left the potential's cell as it was.", "The gap in r²SCAN+rVV10 is typically 20 to 30% too narrow, by our tests."], "caution": "Some of these results are doubtful; see the notes after them.", "values": {"formation_energy_eV_per_atom": -1.048, "energy_above_hull_meV_per_atom": 0, "cohesive_energy_eV_per_atom": 2.74, "band_gap_eV": 2.6, "gap_is_direct": false, "least_direct_gap_eV": 2.65, "density_g_per_cm3": 4.86, "volume_Å3_per_atom": 36.29, "magnetic_order": "none", "formation_energy_with_spin_orbit_eV_per_atom": -1.06, "band_gap_with_spin_orbit_eV": 2.6, "least_direct_gap_with_spin_orbit_eV": 2.66, "dimensions_of_bonding": 3, "is_polar": false, "nearest_neighbours_Å": {"Hg–S": 2.31, "Cs–S": 3.56}, "neighbours": {"Cs": "6 S (2 at 3.56, 2 at 3.59 and 2 at 3.62 Å) [distorted CsS₆ trigonal prism]", "Hg": "2 S at 2.31 Å (180° apart)", "S": "1 Hg at 2.31 Å and 6 Cs (2 at 3.56, 2 at 3.59 and 2 at 3.62 Å)"}, "shortest_distances_of_other_pairs_Å": {"Cs–Cs": 3.77}, "lowest_mixture_of_other_formulas": [{"formula": "Cs6HgS4", "space_group": "P6_3mc", "share_of_atoms": 0.55, "formation_energy_eV_per_atom": -1.187, "structure_is_by_analogy": true}, {"formula": "Cs2Hg3S4", "space_group": "Ibam", "share_of_atoms": 0.45, "formation_energy_eV_per_atom": -0.75, "structure_is_from": "the Materials Project"}], "energy_above_that_mixture_meV_per_atom": -57}, "structure": {"cell": {"a": 7.926, "b": 10.108, "c": 4.529}, "sites": [["Cs", "4g", 0.1044, 0.3325, 0], ["Hg", "2b", 0, 0, 0.5], ["S", "4h", 0.2336, 0.5925, 0.5]], "relaxed_in": "r²SCAN+rVV10", "before_relaxation": {"source": "a guess, made by putting other elements into another crystal's structure, and relaxing or resizing it with learned potentials", "space_group": "Pbam", "cell": {"a": 8.027, "b": 10.218, "c": 4.577}, "sites": [["Cs", "4g", 0.1043, 0.332, 0], ["Hg", "2b", 0, 0, 0.5], ["S", "4h", 0.2358, 0.5896, 0.5]]}}, "notes_on_the_results": {"notes": ["The formation energy is relative to bcc Cs, solid Hg and orthorhombic S₈.", "Another structure of this formula, one built by analogy with a form of K₂HgS₂, in space group Pbcm, lies 28 meV per atom above the crystal.", "Not all of this formula's structures in our list were calculated, and another may lie nearer to the crystal in energy than the one that is 28 meV per atom higher.", "The relaxed crystal is itself among the listed phases, one built by analogy with a form of Cs₂HgSe₂.", "No moments survive from a start with parallel spins.", "The band gap is indirect, from a point near k = (0.4, 0, 0) to Γ. The least direct gap lies at Γ. Here k is in the reciprocal axes of the conventional cell."], "on_the_method": {"known_error": "On compounds with a large volume per atom in our tests, it missed measured formation enthalpies by 0.06 eV per atom and volumes by 1.7% on average. Its competing phases and elements may have used any of our builds. Put on one zero, their energies agreed within 0.13 meV per atom in nine of ten, but about one magnetic run in fifty ended in another state."}}, "run_times": {"relaxation_and_ground_state": ["The learned potential PET-MAD, first guess at the structure, which DFT may not use (10 atoms): 12 s on 4 vCPUs (AMD EPYC).", "Our DFT code, r²SCAN+rVV10 single point, 2 runs (10 atoms): 11 s (24 k-points) and 15 s (45 k-points, spin-polarised) on 4 vCPUs (Intel Xeon).", "Our DFT code, r²SCAN+rVV10 relaxation, 2 runs (10 atoms): 8 s (108 k-points, 2 steps) and 11 s (45 k-points, 7 steps) on 16 vCPUs (Intel Xeon).", "Our DFT code, r²SCAN+rVV10 single point with band energies (10 atoms, 45 k-points, bands at 55 k-points): 14 s on 16 vCPUs (Intel Xeon).", "Our DFT code, r²SCAN+rVV10 single point with band energies, 2 runs (10 atoms, 45 k-points): 11 s (bands at 8 k-points) and 11 s (bands at 7 k-points) on 4 vCPUs (Intel Xeon).", "Our DFT code, r²SCAN+rVV10+SOC single point with band energies (10 atoms, 24 k-points, bands at 14 k-points): 13 s on 16 vCPUs (Intel Xeon).", "Together these used 16 vCPU-minutes."]}}